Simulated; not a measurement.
{"formula": "W2Rh3Ir3", "space_group": "P-6m2", "property": "plasma frequency and Fermi velocity", "method": {"name": "r²SCAN", "program": "The DFT code and BoltzTraP2 26.3.1", "known_error": "In our tests on 28 metals, its plasma frequencies missed the measured ones by 13% in the median and were mostly too high, most of all in the magnets Fe and FeSn, at 1.7 and 2.6 times the measured."}, "notes": ["BoltzTraP2 interpolated the bands from 2376 irreducible k-points. The sums over the Fermi surface are at 300 K, without spin–orbit coupling. The plasma frequency is Drude's, unscreened. All electrons are taken to have one mean free path λ, which isn't calculated. Correlations that make electrons heavier are left out."], "values": {"plasma_frequency_eV": 4.44, "rms_fermi_velocity_1e5_m_per_s": 4.02, "resistivity_times_mean_free_path_1e-16_ohm_m2": 10.9, "lowest_plasma_frequency_eV": 4.18, "highest_plasma_frequency_eV": 4.92, "resistivity_times_mean_free_path_along_best_axis_1e-16_ohm_m2": 8.79, "resistivity_times_mean_free_path_along_worst_axis_1e-16_ohm_m2": 12.4}, "structure": {"cell": {"a": 5.486, "c": 4.371}, "sites": [["W", "1a", 0, 0, 0], ["W", "1d", "1/3", "2/3", 0.5], ["Rh", "3j", 0.4997, 0.5003, 0], ["Ir", "3k", 0.8325, 0.1675, 0.5]], "relaxed_in": "r²SCAN", "starting_structure": "a calculated one from the Open Quantum Materials Database"}, "ground_state": {"method": "r²SCAN", "program": "dft", "energy_above_hull_meV_per_atom": 0, "magnetic_order": "none"}, "notes_on_the_results": {"notes": ["The plasma frequency is 4.18 eV in the ab plane and 4.92 along c, with a root mean square of 4.44. On their own k-mesh, these sums have 0.66 states per eV and atom at the Fermi level.", "The resistivity times λ is 12.4 × 10⁻¹⁶ Ω m² in the ab plane and 8.79 along c, with a harmonic mean of 10.9."]}, "run_times": {"this_property": ["r²SCAN single point with band energies, 2 runs (8 atoms, 441 k-points): 12 s (bands at 72 k-points) and 40 s (bands at 152 k-points) on 4 vCPUs.", "r²SCAN single point with band energies, 8 runs (8 atoms, 441 k-points): from 11 s (bands at 320 k-points) to 29 s (bands at 1,188 k-points) on 16 vCPUs, summing to 2.2 min.", "BoltzTraP2, band interpolation and Boltzmann transport, 5 runs (8 atoms, 8 bands): from 6 s (152 irreducible k-points) to 45 s (2,376 irreducible k-points) on 4 vCPUs (Intel Xeon), summing to 79 s.", "Together these used 44 vCPU-minutes."]}}